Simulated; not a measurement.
{"formula": "Ir0.25Rh0.75Si", "space_group": "Pnma", "property": "random alloy", "of": {"alloy": "Ir1-xRhxSi", "x": 0.75}, "method": {"name": "r²SCAN on a special quasirandom cell of 64 atoms, at 0 K and without the entropy of mixing", "program": "The DFT code, and icet 4.0 for the arrangement", "known_error": "We have no test on such alloys, and in our tests on eight alloys of two metals, the mixing energy missed the measured or fitted one by 17 meV per atom on average, and by 48 in Cu–Au."}, "notes": ["Neither end member was found to have moments, and the cell was calculated without spin.", "The formation energy is relative to fcc Rh, fcc Ir and diamond Si.", "Our list of phases has no other structure of this formula, so none was compared."], "values": {"mixing_energy_meV_per_atom": -6.2, "interaction_parameter_eV_per_shared_site": -0.066, "formation_energy_eV_per_atom": -0.824, "density_g_per_cm3": 9.25, "volume_Å3_per_atom": 13.76, "volume_above_vegards_law_percent": -0.1}, "structure": {"cell": {"a": 5.552, "b": 3.122, "c": 6.351}, "sites": [[{"Ir": 0.25, "Rh": 0.75}, "4c", 0.0021, 0.25, 0.2031], ["Si", "4c", 0.1835, 0.25, 0.5582]], "relaxed_in": "r²SCAN", "starting_structure": "one between the relaxed IrSi and RhSi, both begun in the structure of IrSi, which is a measured one from the Crystallography Open Database"}, "ground_state": {"method": "r²SCAN", "program": "dft", "energy_above_hull_meV_per_atom": 0}, "notes_on_the_results": {"notes": ["The mixing energy takes the end members on the cell's own k-points, and would be −6.3 meV per atom with them on their usual meshes. In our tests on small cells of metals, the k-points left errors of up to 4 meV per atom in the mixing energy.", "The structure is the supercell's average, in IrSi's symmetry, and the atoms lie up to 0.04 Å from its sites. A learned potential took the relaxation's first steps, and DFT finished it."]}, "run_times": {"this_property": ["r²SCAN single point, 12 runs (8 atoms): from 6 s (320 k-points, spin-polarised, light settings) to 20 s (1,000 k-points) on 4 vCPUs, summing to 2.6 min.", "r²SCAN single point (64 atoms, 5×5×5 k-mesh): 6.6 min on 16 vCPUs (Intel Xeon).", "r²SCAN relaxation (8 atoms, 320 k-points, 9 steps): 10 s on 4 vCPUs (AMD EPYC 9R45).", "r²SCAN relaxation, 2 runs: 9 s (8 atoms, 360 k-points, 6 steps) and 4.5 min (64 atoms, 4×4×4 k-mesh, 7 steps) on 16 vCPUs (AMD EPYC).", "r²SCAN single point with band energies, 3 runs (8 atoms): from 12 s (396 k-points, bands at 35 k-points) to 20 s (400 k-points, bands at 325 k-points) on 4 vCPUs, summing to 49 s.", "r²SCAN single point with band energies, 2 runs (8 atoms, 396 k-points): 8 s (bands at 345 k-points) and 13 s (bands at 1,081 k-points) on 16 vCPUs (AMD EPYC).", "r²SCAN single point with density of states (8 atoms, 250 k-points, 2,000-point k-mesh for the density of states): 13 s on 4 vCPUs (Intel Xeon 6975P-C).", "r²SCAN+SOC single point with density of states (8 atoms, 250 k-points, 2,000-point k-mesh for the density of states): 46 s on 4 vCPUs (AMD EPYC 9R45).", "The learned potential PET-MAD, first guess at the structure, which DFT may not use (8 atoms): 10 s on 4 vCPUs (Intel Xeon).", "The learned potential PET-MAD, relaxations of the shaken end members, with the choice of their supercell, 2 runs: 34 s (64 atoms) and 46 s (120 atoms) on 4 vCPUs (Intel Xeon).", "HSE06 single point with band energies, 2 runs (8 atoms, bands at 11 k-points): 2.0 min (160 k-points) and 2.3 min (180 k-points) on 16 vCPUs (AMD EPYC).", "icet and the learned potential PET-MAD, search for a special quasirandom structure, and its relaxation to start DFT from (64 atoms): 55 s on 4 vCPUs (Intel Xeon).", "Together these used 4.7 vCPU-hours.", "Of these, the runs added for a random alloy's supercell (methods run: r²SCAN, a learned potential, HSE06) used 4.6 vCPU-hours.", "A calculation may also rest on runs that weren't added for it.", "Its runs, timed or not, include those on its pure end members."]}}